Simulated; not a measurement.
{"formula": "Cu12As4S13", "space_group": "I-43m", "property": "phonon-limited electrical resistivity", "method": {"name": "An attempt at harmonic phonons and their coupling to each spin's electrons by linear response in PBEsol, without spin–orbit coupling", "program": "dft", "known_error": "It leaves out magnons and disorder of the spins, and in our tests it gave 0.24 to 0.79 times the measured resistivities of seven magnets that are ordered at 300 K, and Fe's current a polarisation of 21%, against 77% measured in a film (arXiv:2412.20531)."}, "notes": ["It's in PBEsol since we don't run r²SCAN's linear response on magnets."], "caution": "The crystal's structure or ground state is in some doubt; see the notes after the results.", "values": {"resistivity_300K_microohm_cm": null}, "structure": {"cell": {"a": 10.147}, "sites": [["Cu", "12d", 0.25, 0.5, 0], ["Cu", "12e", 0.2218, 0, 0], ["As", "8c", 0.2366, 0.2366, 0.2366], ["S", "2a", 0, 0, 0], ["S", "24g", 0.1199, 0.1199, 0.6399]], "relaxed_in": "r²SCAN", "starting_structure": "a calculated one from the Materials Project"}, "ground_state": {"method": "r²SCAN", "program": "dft", "energy_above_hull_meV_per_atom": 15, "magnetic_order": "ferromagnetic", "kind_of_order_is_decided_in_this_method": false}, "notes_on_the_results": {"notes": ["No value is given. PBEsol loses its moments, so the response would be of another state than the ground state's. Either state may be the real one.", "The remaining notes are on the crystal's structure and ground state.", "The magnetic order is undecided, since the lowest states are too close to rank with confidence. DFT often gives a metal weak moments that the real one lacks, so this one's may not be real.", "The ground state's Fermi level lies about 0.3 eV below a gap of about 1.3 eV, with 2 holes between them for every 29 atoms."]}, "run_times": {"this_property": ["PBEsol single point, 2 runs (29 atoms): 21 s (3×3×3 k-mesh, spin-polarised) and 1.8 min (6×6×6 k-mesh) on 4 vCPUs.", "PBEsol single point (29 atoms, 6×6×6 k-mesh, spin-polarised): 29 s on 16 vCPUs (AMD EPYC).", "PBEsol relaxation (29 atoms, 5×5×5 k-mesh, 6 steps): 18 s on 16 vCPUs (AMD EPYC).", "Together these used 21 vCPU-minutes."]}}